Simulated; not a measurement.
{"formula": "Ag2MnAuCl8", "space_group": "P-1", "property": "Mössbauer parameters", "of": {"nucleus": "197Au"}, "method": {"name": "r²SCAN", "program": "dft", "known_error": "Those of linear gold(I) were 11 to 38% too small, and those of square-planar gold(III) up to 1.9 mm/s off, most of all where the measured one is near zero. These runs use the DFT code's usual PAW data, as the ground state did."}, "notes": ["The hyperfine field rests on the calculated magnetic order, leaves out its orbital and dipolar parts, which can be as large, and isn't given as a value. It has hardly been tested at this nucleus, and may be several times off.", "Spin–orbit coupling is left out, which can move the gradients at and beside Au. In our tests it moved some heavy elements' by next to nothing, and Bi's in Bi₂Se₃ by over half.", "The gradients are those of the magnetic state, whose order, uneven filling of the orbitals or slight distortion can give a site a gradient or an asymmetry that the structure's symmetry forbids.", "The remaining notes are on the crystal's structure and ground state.", "In our tests on five chlorides and bromides, the gap in r²SCAN with a U was up to 1.5 eV too narrow.", "r²SCAN+U can choose the wrong magnetic order, or give one to a crystal that really has none."], "caution": "The crystal's structure or ground state is in some doubt; see the notes after the results.", "structure": {"cell": {"a": 5.926, "b": 6.044, "c": 8.146, "alpha": 84.17, "beta": 83.59, "gamma": 84.32}, "sites": [["Ag", "2i", 0.4756, 0.5329, 0.7546], ["Mn", "1a", 0, 0, 0], ["Au", "1b", 0, 0, 0.5], ["Cl", "2i", 0.1922, 0.1658, 0.2615], ["Cl", "2i", 0.2516, 0.1574, 0.7995], ["Cl", "2i", 0.2468, 0.6778, 0.0199], ["Cl", "2i", 0.2623, 0.6846, 0.4902]], "relaxed_in": "r²SCAN+U (U = 1.7 eV on Mn)", "starting_structure": "a calculated one from the Alexandria database"}, "values": {"sites": {"Au": {"isomer_shift_mm_per_s": null, "quadrupole_splitting_mm_per_s": -0.66, "Vzz_1e21_V_per_m2": -5.91, "asymmetry": 0.57, "Vzz_axis": "at 84° to its shortest bond (to Cl)", "contact_hyperfine_field_T": null}}}, "ground_state": {"method": "r²SCAN+U", "program": "dft", "energy_above_hull_meV_per_atom": 33, "magnetic_order": "ferromagnetic", "kind_of_order_is_decided_in_this_method": false}, "notes_on_the_results": {"notes": ["The parameters are for atoms at rest. Velocities are for the γ ray of 77.3 keV. They are calculated without the U, on the structure and in the magnetic order that r²SCAN+U gave. The splitting has the sign of eQVzz, for the ground level's tabulated quadrupole moment Q of +547 mb (Stone, IAEA, INDC(NDS)-0833, 2021).", "At Au the isomer shift comes out as −0.48 mm/s.", "At Au the calculation gives a contact hyperfine field of −1.9 T, counted as positive along the crystal's net spin moment.", "By Löwdin's projections in the DFT code, Au's d orbitals hold 9.28 electrons, and dxy + dx²−y² − (dxz + dyz)/2 − dz² is −0.57, with z along the axis of Vzz. These counts move charge from anions to cations, so they compare only between sites with like neighbours, and to about 0.03 electron. A positive imbalance makes Vzz more positive, but uneven p orbitals, which aren't counted, often outweigh it.", "The isomer shift is against a source in Pt, from the density at the nucleus by a straight line that is fitted to the measured shifts of 12 sites. It misses those by nearly a fifth of their range, so the shift isn't given as a value.", "The remaining notes are on the crystal's structure and ground state.", "Started from a learned potential's guess instead, DFT relaxes the crystal into another form, with space group P-1 and 26.36 Å³ per atom, which is 6 meV per atom lower, and which the energy above the hull doesn't count.", "The magnetic order is undecided, since the lowest states are too close to rank with confidence.", "The gap depends on the order: in r²SCAN+U and on the same k-points, another state, with opposed spins and no net moment, has a gap that is 0.18 eV wider.", "The electrons with a U may settle in several states, and this is the lowest that a search found in this cell."]}, "run_times": {"this_property": ["r²SCAN single point with electric field gradients (12 atoms, 144 k-points, spin-polarised): 2.8 min on 4 vCPUs (Intel Xeon).", "r²SCAN single point (12 atoms, 32 k-points, spin-polarised): 70 s on 4 vCPUs (Intel Xeon).", "r²SCAN single point, 2 runs (12 atoms, 144 k-points, spin-polarised): 50 to 59 s each on 16 vCPUs (Intel Xeon).", "Together these used 45 vCPU-minutes."]}}